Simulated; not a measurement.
{"film": "amorphous In–Ga oxide (In:Ga = 1:2)", "defect": "two H in an oxygen vacancy", "method": "Plane-wave PAW DFT in VASP 6.6.1, with the potentials In_d, Ga_d_GW, Zn, O and H, at 450 eV, in a periodic amorphous cell of about 72 metal atoms, made self-consistent at the one k-point (¼, ¼, ¼). Each run begins with a rough one in PBEsol, which in a charged cell gives a BRMIX warning, as it starts from neutral atoms. Every run is a single point at a structure that r²SCAN relaxed in our DFT code, in a cell that a learned potential had quenched. A defect's structure is a minimum from a search about one site. It needn't be the lowest there, nor its charge the stable one. The cell has one defect for about 100 O, and a uniform background cancels any charge. Its O are matched to the perfect film's by the least movement, which also names any vacant site, and a distance from the defect is from the nearest of that site and its H. r²SCAN and LAK are meta-GGAs, and HSE06 is a screened hybrid. A shift is a core electron's binding energy, as XPS sees it, less its element's mean in the perfect cell. An initial-state shift has no hole, and is that of the depth of r²SCAN's 1s level, for the metals too. A shift with the hole comes from the cost in total energy of taking an electron from one atom's O 1s, In 3d, Ga 2p or Zn 2p shell and out of the cell, while the valence electrons relax, without spin, and the atoms and the other core electrons are held. That cost less the 1s level's depth is set against its mean over eight O, or two atoms of that metal, drawn at random from the perfect cell, and the difference is added to the initial-state shift. A defect's cell is aligned with the perfect one on the levels of the half of the atoms that lie furthest from the defect. The atoms described are any hydroxyl's O, the nearest metal to any H on metal and, where electrons are trapped, the nearby metal or pair of metals whose spheres gain most s electrons in r²SCAN. Beside an H, those must also match the metals that hold the electrons in our DFT code. If that leaves no O or no metal, the most changed one is added, which is that within 4 Å whose 1s level the defect moves most, up or down. In, Ga and Zn count as bonded to O within 2.65, 2.35 and 2.5 Å, and to H within 2.45, 2.2 and 2.25, and H to O within 1.3.", "film's_making": "The film is modelled by 8 cubic, periodic and stoichiometric cells of 180 atoms, with no surface and no hydrogen of their own. A learned potential cooled each from a melt, at 10 K/ps from 1,900 to 700 K, at no pressure. r²SCAN relaxed the cells to zero pressure, though a cube keeps a shear stress of about 1 GPa, and aged them: it put a vacancy (neutral, and +2) or a proton at each O, or a hydride beside each metal atom, relaxed, undid that and relaxed again, and kept any form that was over 0.04 eV lower with no O–O or metal–metal bond. A wider search can still find lower ones. A sputtered or ALD film isn't made so, and its structure may differ.", "known_errors": "An initial-state shift can have the wrong sign beside a defect: in our first 450 or so defects, r²SCAN's hole added 0.4 to 1.0 eV at a hydroxyl, and took 0.3 to 1.0 eV from a metal with trapped electrons, 0.2 ± 0.1 from a hydride's metal and 0.1 ± 0.2 from an O beside a vacancy. Beside a charged defect that was alone, with no free carriers, the shifts would be roughly 0.2 eV higher for each positive charge and lower for each negative one, which can be 100% of them, and that isn't added. The few drawn atoms leave the zero of the shifts with a hole unsure by about 0.04 eV, or 8% of a shift of 0.5 eV. In five defects' cells, a cutoff of 600 eV or four k-points moved r²SCAN's shifts by at most 0.01 eV, or 2% of their mean size. Between gases, such shifts were within about 5% of those of PySCF with all electrons, though each metal had only two or three gases. No larger cell was tried, and no second code has repeated a film.", "lab_check": "Against hydroxyls' measured O 1s shifts in eight crystalline hydroxides and oxyhydroxides, r²SCAN's were 14% (0.16 eV) off on average, mostly too small, which passes our bar of 25%. LAK's and HSE06's were 12% off. In amorphous InGaZnO₄, ZnGa₂O₄ and ZnAl₂O₄, seven separations of O 1s from a metal's line, less the same in that metal's own oxide, were 92% (0.23 eV) off in r²SCAN, which misses that bar, though the sources themselves scatter by 0.1 to 0.3 eV. The shifts of metal–metal bonds in GaSe and InSe had the right sign and were 33% too small, but are too few for a test. No shift at a vacancy or a hydride was checked.", "series": "XPS shifts: pairs of H in oxygen vacancies in amorphous In–Ga oxide (In:Ga = 1:2)", "cell": {"name": "cell 8, site 95", "atoms_with_no_defect": "In24 Ga48 O108", "side_Å": 13.18, "film's_density_g/cm³": 5.82}, "charge": "+2", "hydrogen_is": "one H on metal and a hydroxyl", "metals_about_the_vacant_site_in_the_perfect_film": "In2Ga", "atoms_within_4_Å_of_the_defect_or_described_below,_by_their_numbers_in_this_cell,_xyz_in_Å": "the vacant site: 0.31 -0.30 0.15; H 179: 0.00 0.00 0.00; H 180: -1.28 0.91 1.44; O 144: -1.87 1.55 1.86; Ga 41: -0.07 0.55 -1.45; O 125: -0.88 -0.57 2.87; O 152: -3.05 0.12 0.15; Ga 28: -1.86 0.82 3.75; In 23: -0.90 3.31 1.10; In 16: -2.58 -1.23 1.68; Ga 68: -3.61 1.77 0.85; O 103: 0.78 2.44 2.08; In 17: 2.48 -1.96 0.39; O 124: -0.29 -1.31 -2.40; O 134: -0.22 2.68 -0.85; O 87: 2.55 -1.16 -1.50; O 132: 2.93 -0.18 1.52; Ga 37: 2.26 1.59 1.39; O 78: -3.51 -0.05 3.19; O 82: -1.57 -2.63 0.41; O 102: 1.23 -2.65 1.86; O 86: 2.44 1.83 -0.38; O 131: -2.78 3.12 -0.11; O 95: 1.24 1.08 -2.65; O 176: -1.61 1.14 -2.42; Ga 62: -1.34 -2.53 -1.41; O 100: -1.19 2.56 4.20; Ga 39: 1.46 -2.13 -2.61; Ga 46: 0.41 -1.80 3.32; O 106: 1.02 -3.53 -1.48; Ga 70: 0.62 2.86 3.93; Ga 65: 1.51 2.98 -1.63; O 153: -2.38 4.36 2.43; O 98: -4.56 2.55 2.28; Ga 32: -1.96 2.87 -1.75; In 0: 3.41 0.80 -1.97", "atoms": [{"line": "O 1s of atom 144", "is": "a hydroxyl's O", "neighbours_(and_how_many_O_each_metal_has)": "Ga at 2.03 Å (5 O), Ga at 2.03 Å (5 O), In at 2.15 Å (6 O); H at 0.971 Å", "from_the_defect_Å": 0.97, "in_the_perfect_film": "Ga at 1.93 Å (5 O), Ga at 1.96 Å (5 O), In at 2.10 Å (6 O), In at 2.21 Å (5 O)", "moved_from_there_Å": 0.17, "initial-state_shift_in_r²SCAN_eV": 0.96, "of_which_the_change_from_the_perfect_film_eV": 1.52, "shift_with_the_hole_eV": {"r²SCAN": 1.59, "LAK": 1.68, "HSE06": 1.59}}, {"line": "Ga 2p of atom 41", "is": "the nearest metal to an H on metal", "neighbours": "O at 1.86, 1.91, 2.10 and 2.22 Å; H at 1.55 Å; nearest metal Ga at 2.90 Å", "from_the_defect_Å": 1.55, "in_the_perfect_film": "O at 1.82, 1.85, 1.91, 2.12 and 2.16 Å; nearest metal Ga at 2.88 Å", "moved_from_there_Å": 0.15, "initial-state_shift_in_r²SCAN_eV": 0.31, "of_which_the_change_from_the_perfect_film_eV": -0.01, "shift_with_the_hole_eV": {"r²SCAN": 0.16, "LAK": 0.22, "HSE06": 0.12}}], "other_atoms_within_4_Å": {"columns": "the atom (and its neighbours), its distance from the defect in Å, its initial-state shift in r²SCAN, and the change in that from the perfect film, in eV", "rows": ["O 125 (InGa2) 2.09 0.21 0.36", "O 152 (InGa2) 2.33 0.19 0.42", "Ga 28 (5 O) 2.39 0.32 0.77", "In 23 (6 O) 2.45 -0.28 0.21", "In 16 (5 O) 2.52 0.35 0.53", "Ga 68 (5 O) 2.56 0.08 0.40", "O 103 (InGa2) 2.64 0.03 0.14", "In 17 (4 O, was 5 O) 2.73 0.23 0.39", "O 124 (InGa3) 2.75 0.66 -0.05", "O 134 (InGa3) 2.82 -0.05 -0.04", "O 87 (In2Ga) 2.91 0.06 0.19", "O 132 (InGa2) 2.96 0.30 0.11", "Ga 37 (4 O) 2.99 -0.04 0.10", "O 78 (InGa2, was Ga2) 3.00 -0.01 1.16", "O 82 (InGa2) 3.01 0.31 -0.02", "O 102 (In2Ga) 3.04 0.15 0.19", "O 86 (InGa2) 3.06 -0.43 -0.04", "O 131 (InGa2) 3.09 -0.24 0.26", "O 95 (In2Ga2) 3.12 -0.09 -0.06", "O 176 (InGa2) 3.12 0.40 -0.17", "Ga 62 (4 O) 3.19 0.33 -0.02", "O 100 (Ga3) 3.21 0.01 0.19", "Ga 39 (4 O) 3.50 0.18 -0.06", "Ga 46 (4 O) 3.50 -0.25 0.20", "O 106 (Ga2, was InGa2) 3.68 -0.07 -0.38", "Ga 70 (4 O) 3.69 -0.51 0.09", "Ga 65 (6 O) 3.71 -0.28 -0.15", "O 153 (In2Ga2) 3.75 -0.17 0.19", "O 98 (InGa2) 3.76 0.49 0.37", "Ga 32 (5 O) 3.81 0.08 -0.05", "In 0 (6 O) 3.91 -0.34 0.02"]}, "initial-state_shifts_in_r²SCAN_of_the_cell's_106_O_other_than_a_hydroxyl's": {"mean_change_from_the_perfect_film_of_the_18_within_4_Å_eV": 0.16, "greatest_eV": {"here": 1.06, "at_the_same_sites_in_the_perfect_film": 0.97}, "number_over_+0.8_eV": {"here": 3, "at_the_same_sites_in_the_perfect_film": 3}}, "rough_addition_to_the_shifts_beside_the_defect_if_it_were_alone,_with_no_background_or_free_carriers,_as_a_point_charge_in_the_film's_calculated_static_permittivity_eV": 0.4, "mean_seconds_for_one_hole_on_16_vCPUs,_with_the_last_two_starting_from_r²SCAN's_orbitals": {"the start in PBEsol": 276, "r²SCAN": 431, "LAK": 532, "HSE06": 2701}, "run_times": ["r²SCAN ground state, with core levels and field gradients, in VASP, 2 runs (180 to 181 atoms): 852 to 942 s each on 16 vCPUs (AMD EPYC).", "single points with a core hole in r²SCAN, then LAK, then HSE06, in VASP, 2 runs (181 atoms): 3,780 to 4,103 s each on 16 vCPUs (AMD EPYC, Intel Xeon).", "LAK ground state, with core levels and field gradients, in VASP (181 atoms): 806 s on 16 vCPUs (AMD EPYC).", "HSE06 ground state, with core levels and field gradients, in VASP (181 atoms): 2,938 s on 16 vCPUs (Intel Xeon)."]}